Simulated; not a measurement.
{"formula": "KCmO2", "space_group": "R-3m", "property": "electric field gradients and quadrupole couplings", "method": {"name": "r²SCAN", "program": "dft", "known_error": "In our tests on 74 crystals, none a known magnet or with a U, 83 quadrupole couplings lay typically 10% from the measured ones, but small ones can be far off, and in four salts with nearly degenerate d orbitals Fe's Mössbauer splittings were mostly 1.6 to 3 times too large."}, "notes": ["The gradients are for atoms at rest. Vzz is the tensor's principal value of largest size. A coupling is the size of eQVzz/h, for the isotope's tabulated quadrupole moment Q (Stone, IAEA, INDC(NDS)-0833, 2021).", "Spin–orbit coupling is left out, which can move the gradients at and beside Cm. In our tests it moved some heavy elements' by next to nothing, and Bi's in Bi₂Se₃ by over half.", "The gradients are those of the magnetic state, whose order, uneven filling of the orbitals or slight distortion can give a site a gradient or an asymmetry that the structure's symmetry forbids. Where it makes a site's atoms differ, the largest is given. An NQR line leaves out the hyperfine field of that order, which would split it.", "The remaining notes are on the crystal's structure and ground state.", "Nearly all the compounds of Cm from which the hull is built are copies of like elements' compounds, so a missing competing phase is likelier than usual.", "A non-collinear magnetic order, of which none was calculated, may be lower.", "The gap in r²SCAN is typically 20 to 30% too narrow, by our tests.", "With spin–orbit coupling a gap in r²SCAN is usually too narrow, so it needn't be nearer the real one than the gap without.", "r²SCAN can choose the wrong magnetic order, or give one to a crystal that really has none."], "values": {"sites": {"K": {"Vzz_1e21_V_per_m2": -2.97, "asymmetry": 0.0, "Vzz_axis": "along c", "isotope": "39K", "quadrupole_coupling_size_MHz": 4.34, "highest_NQR_line_MHz": 2.17}, "Cm": {"Vzz_1e21_V_per_m2": null}, "O": {"Vzz_1e21_V_per_m2": 0.192, "asymmetry": 0.07, "isotope": "17O", "quadrupole_coupling_size_MHz": 0.119, "highest_NQR_line_MHz": 0.036}}}, "structure": {"cell": {"a": 3.579, "c": 18.706}, "sites": [["K", "3a", 0, 0, 0], ["Cm", "3b", 0, 0, 0.5], ["O", "6c", 0, 0, 0.2308]], "relaxed_in": "r²SCAN", "starting_structure": "a guess, made by putting other elements into another crystal's structure, with its cell estimated from like compounds, by learned potentials and a fit to DFT's volumes"}, "ground_state": {"method": "r²SCAN", "program": "dft", "energy_above_hull_meV_per_atom": 0, "magnetic_order": "antiferromagnetic"}, "notes_on_the_results": {"notes": ["In 10²¹ V/m², Vzz comes out as +39.0 (asymmetry 0.02) at Cm. That isn't given as a value, since the f shell may be partly filled, and this calculation can't be relied on for which of its orbitals are filled."]}, "run_times": {"this_property": ["r²SCAN single point with electric field gradients (16 atoms, 200 k-points, spin-polarised): 15 s on 16 vCPUs (Intel Xeon)."]}}